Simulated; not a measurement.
{"formula": "SrPd2Sn2", "space_group": "C2/m", "property": "optical response and colour of a metal", "method": {"name": "r²SCAN", "program": "dft", "known_error": "In our tests on 21 metals, its reflectance near 633 nm missed the measured one by 4 percentage points in the median, but by 19 to 28 in copper, TiN and AuAl₂, and in an earlier test by 38 in VN."}, "notes": ["The spectrum is that of independent particles, without local fields or spin–orbit coupling. The free electrons' damping isn't calculated, but taken as 0.1 eV. The transitions between bands are smeared by 0.1 eV, and their lifetimes, which would smooth peaks and dips, are left out.", "A reflectance is a flat surface's at normal incidence, and the colour is that of its mirror reflection in daylight. They and ε are means over polarisations. The film is free-standing and has that mean ε, and the sunlight is AM1.5G. The sphere is far smaller than the wavelength, and a value for a range is a mean over photon energy.", "The lowest plasmon is taken as the first energy at which ε₁ rises through zero with an ε₂ under 2, or under 5 if that zero is sharp. The strongest peak of energy loss can lie far higher. Over 8 eV ε₁ often grazes zero, so the plasmon can be many eV wide, and another zero could have counted. Its energy hasn't been tested against measurement."], "caution": "The crystal's structure or ground state is in some doubt; see the notes after the results.", "structure": {"cell": {"a": 6.489, "b": 7.091, "c": 5.896, "beta": 118.18}, "sites": [["Sr", "2a", 0, 0, 0], ["Pd", "4h", 0, 0.2055, 0.5], ["Sn", "4i", 0.388, 0, 0.71]], "relaxed_in": "r²SCAN", "starting_structure": "a calculated one from the Alexandria database"}, "values": {"unscreened_plasma_energy_of_free_electrons_eV": 4.72, "least_unscreened_plasma_energy_over_polarisations_eV": 4.34, "polarisation_of_plasmon_and_onset": "in the direction in which the crystal conducts best", "lowest_plasmon_eV": 12.07, "interband_onset_eV": null, "reflectance_percent": {"450 nm": 39, "550 nm": 59, "633 nm": 59, "650 nm": 59}, "permittivity_at_633_nm": {"ε1": -5.2, "ε2": 14}, "interband_ε2": {"0.5 eV": 34, "0.75 eV": 26, "1 eV": 23, "1.25 eV": 19, "1.5 eV": 19, "2 eV": 14, "3 eV": 7.3, "5 eV": 5.9}, "plasmonic_quality_−ε1/ε2_at_633_nm": 0.36, "colour_CIELAB": {"L*": 80, "a*": -3, "b*": 17, "C*": 17}, "sunlight_absorbed_by_an_opaque_piece_percent": 41, "daylight_through_a_10_nm_film_percent": 37, "width_of_hyperbolic_range_eV": 0.0, "absorption_of_a_small_sphere_in_water_um2_per_um3": {"400 to 700 nm": 28, "700 to 1350 nm": 6.6}, "mean_interband_ε2_from_800_to_2500_nm": 23}, "ground_state": {"method": "r²SCAN", "program": "dft", "energy_above_hull_meV_per_atom": 11, "magnetic_order": "none"}, "notes_on_the_results": {"notes": ["The free electrons' plasma energy is 4.72 eV (5.2 nearly perpendicular to the ab plane, 4.6 along b and 4.3 at 7° from a). The plasmon is given for light polarised in the direction in which the crystal conducts best. That polarisation's ε₁ first rises through zero at 2.80 eV, but with an ε₂ of 4.2 that is too damped to count as a plasmon. With such a loss a zero counts only if its width is under a fifth of its energy, and this one's width is 0.77 eV. The lowest zero that is sharp, or has little loss, is the plasmon at 12.07 eV.", "Up to 8 eV, the mean ε₂ of the transitions between bands has a local peak of 8.9 at 3.8 eV. For light polarised in the direction in which the crystal conducts best, the ε₂ of the transitions between bands is already over 1 at 0.3 eV, the lowest energy that is looked at, so no onset is given. A clear window, in which it stays under 1 just above the plasmon, is looked for only where the plasmon lies under 5 eV.", "At 633 nm, by axis, ε is −11 + 11i nearly perpendicular to the ab plane, −2.7 + 17i at 8° from a and −1.6 + 15i along b. Depending on the polarisation, the reflectance runs from 51 to 69%, a contrast of 18 points.", "Between 0.5 and 5 eV, a small sphere of it in water absorbs with its most prominent peak at 2.64 eV, where its cross-section for each volume is 39 μm² per μm³ and ε is −2.2 + 4.2i for the polarisation that absorbs most. By 5 eV that cross-section has risen further, to 75. The sphere's plasmon needs ε₁ near −3.5 and a small ε₂.", "From 3.78 eV to 5.14 eV, ε₁ is negative for one polarisation and positive for another, and that is the widest of several such stretches. But to count as hyperbolic it has to be larger in size than ε₂ in both, and no such range is 0.05 eV wide. Within that stretch it comes nearest at 4.17 eV, where ε is −2.3 + 7.9i along b and 1.6 + 5.4i perpendicular to the ab plane.", "The remaining notes are on the crystal's structure and ground state.", "The crystal lies 11 meV per atom above another structure of this formula, one from OQMD in space group P2_1/m."]}, "run_times": {"this_property": ["r²SCAN single point with independent-particle optics (5 atoms, 504 k-points, 252-point k-mesh for the optics, 88 bands, k·p interpolation between the k-points): 2.4 min on 4 vCPUs (Intel Xeon)."]}}